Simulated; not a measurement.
{"formula": "Ca3BiAs", "space_group": "Pmmn", "property": "refractive index and optical absorption", "method": {"name": "r²SCAN+rVV10 by independent particles, moved to HSE06's gap, without excitons, local fields, phonons or spin–orbit coupling", "program": "dft", "known_error": "In our tests on 54 crystals with direct gaps over 1.2 eV, it missed the refractive index measured below the gap by 3% on average, while Abbe numbers were about a quarter too high, and absorption near the edge was often only half the measured."}, "notes": ["If p, d or f levels of Bi form a band edge, spin–orbit coupling mixes them, which can brighten a weak or forbidden transition, though not one that parity forbids, and can shrink the spread between polarisations.", "The onsets share the error of HSE06's gap. In our tests on 56 compounds of Tl, Pb or Bi, HSE06 without spin–orbit coupling missed the measured gap by 0.5 eV on average, and was usually too wide.", "The remaining notes are on the crystal's structure and ground state.", "Without spin–orbit coupling, the gap in r²SCAN+rVV10 of a compound of Pb, Bi or Po can be far wider than the real one, as it is in PbTe and Bi₂Te₃.", "With spin–orbit coupling a gap in r²SCAN+rVV10 is usually too narrow, so it needn't be nearer the real one than the gap without."], "caution": "Some of these results are doubtful; see the notes after them.", "structure": {"origin_choice": 2, "cell": {"a": 4.583, "b": 7.231, "c": 9.14}, "sites": [["Ca", "2a", 0.25, 0.25, 0.0728], ["Ca", "4e", 0.25, 0.0098, 0.6611], ["Bi", "2b", 0.25, 0.75, 0.1514], ["As", "2a", 0.25, 0.25, 0.3951]], "relaxed_in": "r²SCAN+rVV10", "starting_structure": "a calculated one from the Alexandria database"}, "values": {"refractive_index_at_long_wavelengths": 3.04, "electronic_permittivity": 9.26, "refractive_index_at_589_nm": 4.06, "refractive_index_at_589_nm_by_polarisation": {"along a": 3.8, "along b": 3.93, "along c": 4.44}, "birefringence_at_long_wavelengths": 0.138, "birefringence_at_589_nm": 0.64, "abbe_number": null, "onset_of_direct_absorption_at_1_per_μm_eV": 1.59, "onset_above_band_gap_eV": 0.43, "onset_of_direct_absorption_at_10_per_μm_eV": 1.99, "direct_absorption_at_589_nm_per_μm": 16, "efficiency_of_an_ideal_solar_cell_0.5_μm_thick_by_direct_absorption_percent": 20.5}, "ground_state": {"method": "r²SCAN+rVV10", "program": "dft", "energy_above_hull_meV_per_atom": 0, "magnetic_order": "none"}, "notes_on_the_results": {"notes": ["Every transition is moved up by 0.20 eV, which makes the least direct gap 1.17 eV, as in HSE06. That is also its band gap.", "The transition across r²SCAN+rVV10's least direct gap, at Γ, is forbidden or nearly so: its Kane energy 2|p|²/m is under 0.01 eV. The first transition at that point whose mean Kane energy is 1 eV or more lies 0.41 eV higher.", "Direct absorption that is under 1 per μm, but can still matter in a thick piece, begins at the least direct gap of 1.17 eV.", "Some polarisation reaches 1 per μm at 1.56 eV, and at 1.87 eV all of them do, a spread of 0.31 eV. By axis, it is first reached at 1.56 eV along a, 1.62 eV along b and 1.87 eV along c.", "Up to 8 eV, the mean ε₂, smoothed, has peaks of 16 at 3.2 eV, 10 at 4.3 eV and 7.8 at 5.6 eV.", "Light of 589 nm lies above the direct gap, so the index there is the real part of a complex one, which we haven't tested and which can change fast with the wavelength. The mean index doesn't rise from 656 nm to 486, where it is 3.96 and 3.76, so it has no Abbe number.", "Sunlight (AM1.5G) offers 41.6 mA/cm² above the band gap of 1.17 eV, of which a film 500 nm thick on a mirror, with no reflection at its front, absorbs 25.9. With only the radiative loss of a perfect absorber with that gap, a film's efficiency would be 20.5%.", "Spin–orbit coupling, which is left out, narrows the least direct gap by 0.27 eV, and may move the onsets by as much."]}, "run_times": {"this_property": ["HSE06 single point with band energies (10 atoms, 72 k-points, bands at 5 k-points): 36 s on 16 vCPUs (AMD EPYC).", "r²SCAN+rVV10 single point with independent-particle optics, 2 runs (10 atoms, 108 k-points): 34 s (1 k-point for the optics, 47 empty bands) and 8.0 min (84 empty bands) on 4 vCPUs (AMD EPYC).", "Together these used 44 vCPU-minutes."]}}